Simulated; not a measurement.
{"formula": "NaLi2Ba3H9", "space_group": "P-3m1", "property": "electric field gradients and quadrupole couplings", "method": {"name": "r²SCAN", "program": "dft", "known_error": "In our tests on 74 crystals, 83 quadrupole couplings of various elements lay typically 10% from the measured ones, and within 25% four times in five, though small ones can be far off."}, "notes": ["The gradients are for atoms at rest. Vzz is the tensor's principal value of largest size. A coupling is the size of eQVzz/h, for the isotope's tabulated quadrupole moment Q (Stone, IAEA, INDC(NDS)-0833, 2021). A site's number counts its element's sites in the structure's order.", "Our tests had no ²H.", "The remaining notes are on the crystal's structure and ground state.", "The gap in r²SCAN is typically 20 to 30% too narrow, by our tests."], "values": {"sites": {"Na": {"Vzz_1e21_V_per_m2": -0.101, "asymmetry": 0.0, "Vzz_axis": "along c", "isotope": "23Na", "quadrupole_coupling_size_MHz": 0.254, "highest_NQR_line_MHz": 0.127}, "Li": {"Vzz_1e21_V_per_m2": 0.006, "asymmetry": 0.0, "isotope": "7Li", "quadrupole_coupling_size_MHz": 0.0056, "highest_NQR_line_MHz": 0.0028}, "Ba1": {"Vzz_1e21_V_per_m2": 1.85, "asymmetry": 0.0, "isotope": "137Ba", "quadrupole_coupling_size_MHz": 10.6, "highest_NQR_line_MHz": 5.28}, "Ba2": {"Vzz_1e21_V_per_m2": -0.59, "asymmetry": 0.0, "isotope": "137Ba", "quadrupole_coupling_size_MHz": 3.39, "highest_NQR_line_MHz": 1.69}, "H1": {"Vzz_1e21_V_per_m2": 0.087, "asymmetry": 0.25, "isotope": "2H", "quadrupole_coupling_size_MHz": 0.006, "highest_NQR_line_MHz": 0.0049}, "H2": {"Vzz_1e21_V_per_m2": 0.18, "asymmetry": 0.07, "isotope": "2H", "quadrupole_coupling_size_MHz": 0.012, "highest_NQR_line_MHz": 0.01}}}, "structure": {"cell": {"a": 5.757, "c": 7.065}, "sites": [["Na", "1a", 0, 0, 0], ["Li", "2d", "1/3", "2/3", 0.334], ["Ba", "1b", 0, 0, 0.5], ["Ba", "2d", "1/3", "2/3", 0.8263], ["H", "3f", 0.5, 0, 0.5], ["H", "6i", 0.1746, 0.8254, 0.1782]], "relaxed_in": "r²SCAN", "starting_structure": "a calculated one from the Alexandria database"}, "ground_state": {"method": "r²SCAN", "program": "dft", "energy_above_hull_meV_per_atom": 9, "magnetic_order": "none"}, "run_times": {"this_property": ["r²SCAN single point with electric field gradients (15 atoms, 243 k-points): 12 s on 4 vCPUs (Intel Xeon)."]}}